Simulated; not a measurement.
{"formula": "Sc2Zr", "space_group": "Cmcm", "property": "electric field gradients and quadrupole couplings", "method": {"name": "r²SCAN", "program": "dft", "known_error": "In our tests on 74 crystals, none a known magnet or with a U, 83 quadrupole couplings lay typically 10% from the measured ones, but small ones can be far off, and in four salts with nearly degenerate d orbitals Fe's Mössbauer splittings were mostly 1.6 to 3 times too large."}, "notes": ["The gradients are for atoms at rest. Vzz is the tensor's principal value of largest size. A coupling is the size of eQVzz/h, for the isotope's tabulated quadrupole moment Q (Stone, IAEA, INDC(NDS)-0833, 2021).", "The gradients are those of the magnetic state, whose order, uneven filling of the orbitals or slight distortion can give a site a gradient or an asymmetry that the structure's symmetry forbids. Where it makes a site's atoms differ, the largest is given. An NQR line leaves out the hyperfine field of that order, which would split it."], "caution": "Some of these results are doubtful; see the notes after them.", "values": {"sites": {"Sc": {"Vzz_1e21_V_per_m2": 2.18, "asymmetry": 0.29, "Vzz_axis": "along c", "isotope": "45Sc", "quadrupole_coupling_size_MHz": 11.6, "highest_NQR_line_MHz": 2.46}, "Zr": {"Vzz_1e21_V_per_m2": 4.46, "asymmetry": 0.27, "isotope": "91Zr", "quadrupole_coupling_size_MHz": 19.0, "highest_NQR_line_MHz": 5.62}}}, "structure": {"cell": {"a": 9.962, "b": 5.697, "c": 5.111}, "sites": [["Sc", "8g", 0.1636, 0.1695, 0.25], ["Zr", "4c", 0, 0.6609, 0.25]], "relaxed_in": "r²SCAN", "starting_structure": "a calculated one from the Alexandria database"}, "ground_state": {"method": "r²SCAN", "program": "dft", "energy_above_hull_meV_per_atom": 23, "magnetic_order": "ferromagnetic", "kind_of_order_is_decided_in_this_method": false}, "notes_on_the_results": {"notes": ["At Zr, a coarser mesh of k-points may change the gradient by up to a quarter, or by 0.04 × 10²¹ V/m² where it is small.", "The remaining notes are on the crystal's structure and ground state.", "Another structure of this formula, one from the Materials Project in space group C2/m, lies 18 meV per atom below the crystal.", "The magnetic order is undecided, since the lowest states are too close to rank with confidence. DFT often gives a metal weak moments that the real one lacks, so this one's may not be real."]}, "run_times": {"this_property": ["r²SCAN single point with electric field gradients, 2 runs (6 atoms, spin-polarised): 32 s (1,344 k-points) and 53 s (2,640 k-points) on 16 vCPUs (AMD EPYC)."]}}